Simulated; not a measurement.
{"formula": "In2SnS", "space_group": "I-42d", "property": "dielectric response", "method": {"name": "r²SCAN perturbation theory for the field, and r²SCAN+rVV10 finite displacements for the vibrations, at 0 K", "program": "dft", "known_error": "In our tests against measurements, in r²SCAN, electronic permittivities were typically 5% off (81 crystals)."}, "notes": ["HSE06, or a U, can also open a gap in a crystal that is really a metal, and an insulator's response then doesn't apply to it.", "The remaining notes are on the crystal's structure and ground state.", "The ground state's two gaps alone don't show whether spin–orbit coupling has inverted the bands."], "caution": "The crystal's structure or ground state is in some doubt; see the notes after the results.", "values": {"static_permittivity": null, "electronic_permittivity": null, "ionic_permittivity": null, "refractive_index": null, "principal_refractive_indices": null, "birefringence": null, "reflectance_below_the_gap": null, "electronic_polarisability_Å3_per_formula_unit": null, "static_permittivity_tensor": null, "electronic_permittivity_tensor": null, "born_charges_e": null, "infrared_active_frequencies_cm-1": null, "permittivity_that_each_adds": null, "other_optical_frequencies_cm-1": null, "highest_polar_longitudinal_frequency_cm-1": null}, "structure": {"cell": {"a": 6.196, "c": 12.726}, "sites": [["In", "8d", 0.2672, 0.25, 0.125], ["Sn", "4a", 0, 0, 0], ["S", "4b", 0, 0, 0.5]], "relaxed_in": "r²SCAN+rVV10", "starting_structure": "a calculated one from the Alexandria database"}, "ground_state": {"method": "r²SCAN+rVV10", "program": "dft", "energy_above_hull_meV_per_atom": 80, "magnetic_order": "none"}, "notes_on_the_results": {"notes": ["No permittivity is given. In r²SCAN+rVV10 the crystal has no gap, so it screens a steady field completely.", "The crystal has no gap in r²SCAN+rVV10, and a separate run found one of 0.26 eV in HSE06. Band gap in HSE06, with spin–orbit coupling: 0.21 eV, against 0.26 eV without it. With it the least direct gap is 0.25 eV.", "The remaining notes are on the crystal's structure and ground state.", "The ground state's bands, in r²SCAN+rVV10, touch or overlap only slightly, and that functional can close a real gap."]}}